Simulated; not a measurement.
{"material": "amorphous SiO₂/largely crystalline HfO₂ with an oxide layer of 50% Mo and 50% Ti", "family": "dipole layers between amorphous silica and largely crystalline hafnia", "design": {"dopant": "Mo", "codopant": "Ti", "share": 50}, "added_cations_1e14_per_cm2": {"Mo": 3.63, "Ti": 3.63}, "method": "Learned potentials made this structure. NEP89 quenched the two films, and PET-MAD relaxed them, and then, with every mass set to 25 u, melted the middle of the stack at 5000 K, held it at 3200 K for 4.5 ps, cooled it to 1400 K in 9 ps and then to 100 K, and relaxed it. r²SCAN at 500 eV (PAW, Γ point, dipole correction) then relaxed it for up to 12 steps, towards 0.12 eV/Å. Atoms tagged 0 stayed where the potentials put them, and those tagged 2 moved as one body. The undoped stacks' and crystalline oxides' values were calculated beforehand in the DFT code, with the same PAW files. A threshold shift is the vacuum step of a blank, which is the same stack with a layer of HfO₂, less this stack's.", "check_against_measurements": "This method missed its check: for six elements, differences between mean shifts were 0.32 V off, where 0.25 was allowed and predicting no change gives 0.44. That supports a large change's direction, and not its size. The other quantities are unchecked. No measured shift was compared for Mo. Measured with Ti alone, in other stacks: about +0.25 V for 1 nm of its oxide (Maeng et al., Applied Physics Letters 96, 082905, 2010).", "limits": "There is no silicon channel, gate metal or fixed charge, and the layer was put at the interface by hand. The potentials have no explicit long-range electrostatics. PET-MAD's energies favour large dipoles more than r²SCAN's do, so it probably exaggerates differences between layers. The slab's free faces can set its gap. The melt's height is fixed by an assumed volume for each oxide, which the added thickness mostly repeats.", "note": "This is one small glass. Its step scatters from glass to glass by 0.6 to 1.2 V, depending on the layer, so only the mean of many is a prediction. A state's shares are as the DFT code divides it among the atoms, and another division would give other shares.", "zero_of_the_shifts": "The blank only adds HfO₂ to HfO₂, which should shift nothing, yet its vacuum step lies 0.26 ± 0.05 V from that of the stack with no layer, for an unknown cause. So the zero of these shifts is unsure by about that much, and those from the blank were mostly more negative than the measured ones.", "threshold_shift_of_all_cells_V": {"mean": -0.268, "standard_error": 0.067, "cells": 127, "mean_from_the_stack_with_no_layer": -0.002}, "r2SCAN": {"vacuum_step_hafnia_less_silica_eV": -1.225, "slab_gap_eV": 1.776, "highest_filled_state_shares": {"O": 0.95, "Si": 0.0, "Hf": 0.05, "Mo": 0.01, "Ti": 0.0}, "lowest_empty_state_shares": {"O": 0.35, "Si": 0.01, "Hf": 0.02, "Mo": 0.6, "Ti": 0.02}, "threshold_shift_V": -0.145, "largest_force_left_eV_per_angstrom": 0.087, "dopants": {"Mo": {"effective_coordination_number": 4.61, "oxygen_bond_angstrom": 1.844, "share_of_its_oxygens_on_Si": 0.15, "share_of_its_oxygens_on_Hf": 0.5}, "Ti": {"effective_coordination_number": 4.19, "oxygen_bond_angstrom": 1.86, "share_of_its_oxygens_on_Si": 0.24, "share_of_its_oxygens_on_Hf": 0.59}}, "Si_O_Si_bridges": 44, "oxygens_on_one_Si": 8, "O_O_bonds": 0}, "structure_from_the_learned_potentials": {"cell_angstrom": [10.5, 10.5, 30.0], "elements": "O O Si O O O O Si Si O O Si O O O Si O O Si Si Si O O Si O O O Si O O Si Si O O O O O Si Si O O O Si Si O O Si O O Si O O O O O O O O O Si O Si Si O O O O Si Si O O Si Hf O O O Hf Hf O O O Hf O Hf O Hf Hf O O Hf Hf O O O O Hf O O O O Hf Hf O Hf Hf O O O O O O O O O Hf Hf Hf Hf O O O O O Hf O O Hf O O O O Hf O O O Hf Hf O O O Hf O O O O Mo O O O O O O O Mo Ti Ti O Ti O O O O Ti O Mo O O Mo O O O O", "tags": "1000101110101100011011011111001100111011010100010001010111100101000010001122121211112122222221222112121221121122111212221221111111121222112212211111111111111111111111111111", "positions_angstrom": [[9.454, 2.038, 10.989], [0.514, 7.755, 8.093], [7.578, 5.099, 6.132], [5.448, 2.96, 7.486], [0.164, 10.081, 10.754], [6.96, 9.418, 5.914], [9.68, 8.009, 12.014], [5.369, 2.445, 16.198], [2.605, 0.569, 9.511], [1.35, 4.02, 5.547], [2.403, 7.855, 10.98], [0.034, 3.964, 6.532], [1.291, 1.541, 9.627], [4.144, 8.9, 12.612], [3.249, 5.728, 5.777], [6.077, 6.374, 8.385], [7.47, 6.648, 5.558], [9.802, 6.37, 9.777], [10.317, 1.004, 10.072], [3.808, 7.034, 6.542], [4.342, 4.246, 11.412], [3.614, 3.044, 12.31], [5.039, 7.69, 5.713], [8.023, 1.42, 11.524], [3.542, 9.333, 17.623], [8.037, 10.41, 10.787], [6.626, 1.756, 10.66], [6.696, 6.044, 11.495], [6.71, 7.757, 7.818], [0.316, 5.029, 7.723], [6.663, 0.244, 9.901], [2.753, 9.169, 11.859], [4.504, 6.445, 7.916], [2.979, 3.756, 7.618], [7.998, 1.738, 13.123], [2.974, 0.025, 10.99], [8.29, 5.798, 11.785], [4.164, 3.02, 8.443], [9.715, 6.511, 11.39], [1.132, 7.08, 14.995], [4.05, 3.232, 5.295], [1.901, 5.863, 9.526], [5.555, 2.891, 5.879], [10.461, 9.408, 12.215], [9.461, 0.794, 8.726], [3.743, 1.508, 8.851], [9.966, 0.881, 7.196], [5.658, 9.607, 10.535], [0.534, 10.145, 6.883], [2.902, 4.169, 6.027], [2.411, 9.718, 8.623], [6.298, 6.221, 9.943], [6.595, 4.036, 5.367], [5.797, 4.753, 11.965], [0.008, 2.388, 6.919], [6.477, 9.878, 13.102], [6.266, 7.45, 12.161], [2.886, 5.557, 21.061], [3.331, 5.488, 11.678], [0.559, 6.25, 8.734], [9.084, 4.483, 5.966], [5.67, 8.951, 12.063], [1.488, 8.949, 7.537], [4.414, 3.812, 9.855], [8.576, 0.774, 6.386], [6.12, 1.372, 5.704], [6.996, 5.216, 7.667], [7.029, 0.372, 6.64], [2.079, 6.279, 11.082], [2.605, 8.134, 6.651], [6.599, 0.377, 8.265], [6.583, 7.89, 6.194], [9.644, 9.894, 16.879], [3.088, 8.99, 21.1], [6.54, 5.554, 24.697], [1.62, 0.306, 22.891], [4.367, 3.948, 20.528], [2.732, 9.053, 23.173], [2.852, 2.452, 21.011], [9.397, 3.805, 22.693], [4.331, 1.43, 16.965], [1.649, 1.832, 19.559], [4.684, 3.9, 16.112], [9.591, 3.822, 20.465], [4.097, 2.056, 24.662], [2.132, 9.054, 19.257], [0.145, 0.303, 24.278], [4.15, 0.307, 22.697], [9.346, 2.056, 24.653], [2.734, 2.056, 23.182], [7.981, 5.554, 23.17], [9.344, 5.559, 24.649], [6.541, 9.049, 24.698], [5.436, 2.123, 20.683], [1.288, 2.054, 24.705], [5.396, 0.301, 24.282], [4.148, 3.803, 22.698], [0.839, 7.601, 19.889], [0.735, 10.382, 19.874], [6.867, 3.802, 22.89], [4.416, 7.201, 20.684], [5.395, 7.301, 24.276], [1.469, 9.3, 12.831], [5.395, 3.802, 24.283], [7.983, 2.053, 23.175], [5.434, 8.82, 20.017], [5.485, 5.602, 20.744], [1.618, 3.804, 22.892], [5.62, 3.858, 18.829], [3.204, 7.163, 19.078], [9.395, 7.303, 22.686], [6.868, 0.303, 22.888], [0.055, 2.053, 20.772], [6.008, 7.241, 17.688], [6.814, 2.266, 19.121], [0.143, 3.804, 24.281], [5.519, 9.193, 17.848], [2.731, 5.556, 23.176], [1.287, 5.557, 24.699], [9.399, 0.308, 22.691], [6.894, 5.146, 16.769], [4.146, 7.302, 22.692], [6.54, 2.05, 24.702], [4.738, 0.192, 20.629], [8.582, 9.04, 21.023], [8.083, 2.002, 20.835], [9.361, 0.333, 20.477], [3.318, 4.628, 18.764], [1.655, 1.12, 17.542], [0.257, 5.477, 20.606], [0.212, 0.618, 15.462], [0.142, 7.304, 24.273], [8.358, 5.459, 21.078], [1.614, 7.304, 22.881], [4.098, 9.052, 24.648], [7.981, 9.053, 23.168], [4.88, 5.348, 17.438], [8.938, 0.28, 18.474], [6.865, 7.303, 22.88], [1.289, 9.051, 24.698], [9.451, 7.151, 20.596], [9.347, 9.055, 24.643], [4.096, 5.557, 24.653], [0.952, 3.789, 19.153], [0.595, 2.349, 13.385], [2.354, 2.811, 13.693], [8.558, 3.486, 18.678], [5.655, 1.779, 14.742], [2.271, 4.226, 14.566], [2.641, 9.287, 15.343], [9.151, 2.939, 15.326], [0.682, 5.917, 11.882], [9.691, 10.438, 13.158], [2.125, 7.769, 16.148], [2.888, 0.438, 16.508], [6.631, 0.245, 14.677], [5.943, 9.761, 15.993], [7.968, 6.802, 17.257], [2.806, 1.508, 14.779], [1.296, 6.17, 17.717], [0.899, 8.828, 17.34], [6.09, 0.382, 18.911], [8.328, 3.977, 16.853], [6.823, 2.444, 16.979], [9.611, 1.486, 14.352], [3.224, 0.444, 19.491], [8.517, 8.354, 16.466], [1.709, 5.655, 19.307], [3.553, 6.649, 16.368], [9.276, 5.453, 16.821], [8.341, 0.398, 15.444], [8.513, 7.132, 18.874]]}, "structure_after_r2SCAN": {"cell_angstrom": [10.5, 10.5, 30.0], "elements": "O O Si O O O O Si Si O O Si O O O Si O O Si Si Si O O Si O O O Si O O Si Si O O O O O Si Si O O O Si Si O O Si O O Si O O O O O O O O O Si O Si Si O O O O Si Si O O Si Hf O O O Hf Hf O O O Hf O Hf O Hf Hf O O Hf Hf O O O O Hf O O O O Hf Hf O Hf Hf O O O O O O O O O Hf Hf Hf Hf O O O O O Hf O O Hf O O O O Hf O O O Hf Hf O O O Hf O O O O Mo O O O O O O O Mo Ti Ti O Ti O O O O Ti O Mo O O Mo O O O O", "tags": "1000101110101100011011011111001100111011010100010001010111100101000010001122121211112122222221222112121221121122111212221221111111121222112212211111111111111111111111111111", "positions_angstrom": [[9.469, 2.017, 10.982], [0.514, 7.755, 8.093], [7.578, 5.099, 6.132], [5.448, 2.96, 7.486], [0.187, 10.065, 10.735], [6.96, 9.418, 5.914], [9.707, 8.01, 12.016], [5.466, 2.582, 16.092], [2.614, 0.564, 9.512], [1.35, 4.02, 5.547], [2.445, 7.847, 10.982], [0.034, 3.964, 6.532], [1.302, 1.538, 9.627], [4.171, 8.906, 12.616], [3.249, 5.728, 5.777], [6.077, 6.374, 8.385], [7.47, 6.648, 5.558], [9.811, 6.37, 9.783], [10.332, 0.99, 10.063], [3.808, 7.034, 6.542], [4.385, 4.249, 11.386], [3.689, 3.016, 12.252], [5.039, 7.69, 5.713], [8.044, 1.385, 11.509], [3.677, 9.49, 17.587], [8.064, 10.379, 10.761], [6.645, 1.724, 10.66], [6.719, 6.053, 11.491], [6.71, 7.757, 7.818], [0.316, 5.029, 7.723], [6.681, 0.219, 9.895], [2.781, 9.165, 11.86], [4.504, 6.445, 7.916], [2.979, 3.756, 7.618], [8.025, 1.749, 13.099], [2.992, 0.023, 10.989], [8.31, 5.805, 11.785], [4.164, 3.02, 8.443], [9.736, 6.514, 11.394], [1.196, 7.169, 14.931], [4.05, 3.232, 5.295], [1.908, 5.874, 9.516], [5.555, 2.891, 5.879], [10.486, 9.412, 12.207], [9.461, 0.794, 8.726], [3.743, 1.508, 8.851], [9.966, 0.881, 7.196], [5.674, 9.58, 10.514], [0.534, 10.145, 6.883], [2.902, 4.169, 6.027], [2.411, 9.718, 8.623], [6.309, 6.234, 9.943], [6.595, 4.036, 5.367], [5.826, 4.759, 11.96], [0.008, 2.388, 6.919], [6.515, 9.917, 13.043], [6.292, 7.455, 12.167], [3.007, 5.752, 20.96], [3.344, 5.462, 11.656], [0.559, 6.25, 8.734], [9.084, 4.483, 5.966], [5.693, 8.955, 12.054], [1.488, 8.949, 7.537], [4.457, 3.83, 9.829], [8.576, 0.774, 6.386], [6.12, 1.372, 5.704], [6.996, 5.216, 7.667], [7.029, 0.372, 6.64], [2.1, 6.276, 11.071], [2.605, 8.134, 6.651], [6.599, 0.377, 8.265], [6.583, 7.89, 6.194], [9.731, 10.023, 16.819], [3.221, 9.162, 21.0], [6.685, 5.739, 24.6], [1.766, 0.491, 22.794], [4.498, 4.115, 20.423], [2.877, 9.238, 23.076], [2.972, 2.656, 20.898], [9.543, 3.99, 22.595], [4.423, 1.594, 16.881], [1.758, 2.024, 19.468], [4.794, 4.041, 15.992], [9.705, 3.99, 20.359], [4.243, 2.241, 24.564], [2.24, 9.238, 19.178], [0.291, 0.488, 24.181], [4.296, 0.492, 22.6], [9.492, 2.241, 24.555], [2.88, 2.241, 23.084], [8.127, 5.738, 23.072], [9.49, 5.744, 24.551], [6.687, 9.234, 24.6], [5.57, 2.284, 20.585], [1.434, 2.239, 24.608], [5.542, 0.485, 24.185], [4.294, 3.988, 22.6], [0.963, 7.748, 19.81], [0.845, 10.552, 19.81], [7.013, 3.986, 22.793], [4.532, 7.364, 20.587], [5.54, 7.486, 24.178], [1.492, 9.298, 12.824], [5.541, 3.987, 24.186], [8.129, 2.238, 23.078], [5.552, 8.975, 19.913], [5.605, 5.77, 20.625], [1.764, 3.989, 22.794], [5.716, 3.99, 18.713], [3.284, 7.338, 18.987], [9.541, 7.488, 22.589], [7.013, 0.487, 22.79], [0.182, 2.234, 20.69], [6.095, 7.354, 17.599], [6.931, 2.407, 19.006], [0.288, 3.989, 24.183], [5.643, 9.313, 17.773], [2.877, 5.741, 23.078], [1.433, 5.741, 24.602], [9.545, 0.493, 22.593], [7.003, 5.276, 16.668], [4.291, 7.486, 22.594], [6.686, 2.235, 24.604], [4.858, 0.365, 20.524], [8.702, 9.211, 20.919], [8.215, 2.185, 20.727], [9.487, 0.512, 20.4], [3.427, 4.82, 18.683], [1.756, 1.223, 17.474], [0.382, 5.643, 20.535], [0.288, 0.709, 15.408], [0.288, 7.488, 24.175], [8.487, 5.631, 20.979], [1.76, 7.489, 22.783], [4.243, 9.237, 24.55], [8.127, 9.238, 23.07], [4.988, 5.474, 17.334], [9.038, 0.442, 18.397], [7.011, 7.488, 22.783], [1.435, 9.236, 24.6], [9.564, 7.32, 20.502], [9.492, 9.239, 24.546], [4.242, 5.741, 24.556], [1.059, 3.968, 19.047], [0.658, 2.346, 13.276], [2.412, 2.813, 13.611], [8.672, 3.64, 18.554], [5.737, 1.897, 14.641], [2.32, 4.232, 14.476], [2.702, 9.379, 15.324], [9.245, 3.025, 15.227], [0.706, 5.92, 11.872], [9.715, 10.46, 13.127], [2.177, 7.846, 16.104], [3.01, 0.536, 16.458], [6.706, 0.359, 14.585], [5.991, 9.907, 15.903], [8.069, 6.914, 17.149], [2.889, 1.542, 14.708], [1.371, 6.34, 17.636], [0.983, 8.952, 17.297], [6.193, 0.537, 18.799], [8.442, 4.109, 16.734], [6.92, 2.584, 16.87], [9.67, 1.544, 14.29], [3.33, 0.631, 19.424], [8.581, 8.496, 16.394], [1.808, 5.844, 19.231], [3.626, 6.762, 16.276], [9.382, 5.595, 16.654], [8.405, 0.498, 15.404], [8.644, 7.225, 18.764]]}, "run_times": ["melt and quench of 2 cells with the learned potential PET-MAD, 64 runs (172 atoms): 2,129 to 6,232 s each on 4 vCPUs (AMD EPYC, Intel Xeon).", "r²SCAN relaxation, 128 runs (172 atoms): 163 to 1,168 s each on 16 vCPUs (AMD EPYC, Intel Xeon).", "HSE06 single point, 4 runs (172 atoms): 788 to 1,011 s each on 16 vCPUs (AMD EPYC)."]}